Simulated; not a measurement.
{"material": "amorphous Ba₀.₇Sc₀.₃O₁.₁₅ on 4H-SiC", "family": "amorphous insulators on GaN and silicon carbide", "design": {"channel": "4H-SiC", "host": "Ba", "guest": "Sc", "share": 0.3, "nitrogen": 0}, "what": "one periodic stack of amorphous Ba₀.₇Sc₀.₃O₁.₁₅ and 4H-SiC(0001), with two interfaces", "formula": "Ba28Sc12C120H24O58Si120", "method": "Quenched from the melt with the learned potential PET-MAD, and partly relaxed in r²SCAN with the channel's inner planes held. The barriers use this stack's line-up, HSE06 edges for the channel, and dielectric-dependent PBE0 edges for the vibrating glass. The channel is two mirrored halves, whose backs are capped with hydrogen and face each other across a gap.", "check_against_measurements": {"summary": "Barriers for holes were compared with 18 photoemission values from three groups, mostly of simple oxides on GaN. A change of insulator within one group's values was 0.63 eV off, against 1.03 eV for predicting no change, but among the metal oxides alone it was hardly better than predicting no change. Barriers for electrons failed the same check (1.6 eV off, no better than no change), and oxynitrides, the interface's own dipole and the other properties are unchecked.", "properties": {"barrier for holes": {"bar": "missed, with an error in a change of 0.63 eV, where 0.5 was allowed and predicting no change gives 1.03", "least_change_taken_as_resolved": "0.65 eV"}}, "failed": {"barrier for electrons": "an error in a change of 1.63 eV, against a bar of 0.50 and 1.60 for predicting no change"}}, "known_limit": "Against 12 measured cases on GaN and SiC, ten of this method's conduction edges were within about 0.8 eV, as often high as low. MgO's was about 3 eV too low, and that of an oxide of Al and Ti 1.5 eV too high. So a change in the barrier for electrons between insulators was no better than predicting none.", "caveats": ["By our own rule, a cell is partly crystallised if its cations' strongest Bragg peak is over half a perfect crystal's. Glassy ones have 0.15 to 0.4 of it, and some lie between.", "The hybrid's gaps of these glasses can miss those of real films by about 2 eV either way. Silica's is 9.9 eV against a measured 8.9 (Afanas'ev and Stesmans, 2000), and MgO's barriers on GaN are 2.3 eV for holes and 0.1 for electrons, against a measured 1.2 and 2.8 (Supardan and colleagues, 2019)."], "quench_ps": 13.8, "partly_crystallised": false, "strongest_bragg_peak_of_the_cations": 0.27, "barriers_ev": {"electrons": -0.526, "holes": 1.849}, "r2scan_gap_at_one_k_point_ev": 1.435, "largest_force_left_ev_angstrom": 0.199, "structure_from_learned_potential": {"lattice_angstrom": [[9.228, 5.328, 0.0], [-9.228, 5.328, 0.0], [0.0, 0.0, 49.97]], "sites_fractional": [["Si", 0.0109, 0.505, 0.5488], ["Si", 0.1709, 0.8393, 0.5468], ["Si", 0.9987, 0.9995, 0.5483], ["Si", 0.1662, 0.3342, 0.5403], ["Si", 0.3371, 0.6814, 0.5487], ["Si", 0.3309, 0.1695, 0.5491], ["Si", 0.5014, 0.4993, 0.5511], ["Si", 0.6678, 0.8352, 0.5502], ["Si", 0.499, 0.0048, 0.5491], ["Si", 0.6741, 0.3367, 0.5499], ["Si", 0.8357, 0.6662, 0.5496], ["Si", 0.8359, 0.167, 0.5507], ["C", 0.1701, 0.6719, 0.5349], ["C", 0.335, 0.0063, 0.5352], ["C", 0.1652, 0.1669, 0.5349], ["C", 0.3349, 0.5051, 0.5377], ["C", 0.5044, 0.8394, 0.5359], ["C", 0.5027, 0.3353, 0.5371], ["C", 0.667, 0.666, 0.5374], ["C", 0.8338, 0.0014, 0.5365], ["C", 0.6705, 0.1688, 0.537], ["C", 0.8399, 0.5027, 0.5367], ["C", 0.9997, 0.8339, 0.5357], ["C", 0.9989, 0.3332, 0.5354], ["Si", 0.1671, 0.6679, 0.4977], ["Si", 0.3343, 0.0015, 0.4979], ["Si", 0.1661, 0.1655, 0.4971], ["Si", 0.3348, 0.5019, 0.4979], ["Si", 0.501, 0.835, 0.4984], ["Si", 0.5013, 0.3338, 0.4989], ["Si", 0.6669, 0.6663, 0.499], ["Si", 0.8324, 0.9998, 0.4986], ["Si", 0.6671, 0.1666, 0.4989], ["Si", 0.8344, 0.5008, 0.4986], ["Si", 0.999, 0.8327, 0.4981], ["Si", 0.9982, 0.3327, 0.4973], ["C", 0.1667, 0.5, 0.4855], ["C", 0.3333, 0.8333, 0.4855], ["C", 0.1667, 1.0, 0.4855], ["C", 0.3333, 0.3333, 0.4855], ["C", 0.5, 0.6667, 0.4855], ["C", 0.5, 0.1667, 0.4855], ["C", 0.6667, 0.5, 0.4855], ["C", 0.8333, 0.8333, 0.4855], ["C", 0.6667, 1.0, 0.4855], ["C", 0.8333, 0.3333, 0.4855], ["C", 0.0, 0.6667, 0.4855], ["C", 0.0, 0.1667, 0.4855], ["Si", 0.1667, 0.5, 0.4476], ["Si", 0.3333, 0.8333, 0.4476], ["Si", 0.1667, 1.0, 0.4476], ["Si", 0.3333, 0.3333, 0.4476], ["Si", 0.5, 0.6667, 0.4476], ["Si", 0.5, 0.1667, 0.4476], ["Si", 0.6667, 0.5, 0.4476], ["Si", 0.8333, 0.8333, 0.4476], ["Si", 0.6667, 1.0, 0.4476], ["Si", 0.8333, 0.3333, 0.4476], ["Si", 0.0, 0.6667, 0.4476], ["Si", 0.0, 0.1667, 0.4476], ["C", 0.1667, 0.6667, 0.435], ["C", 0.3333, 0.0, 0.435], ["C", 0.1667, 0.1667, 0.435], ["C", 0.3333, 0.5, 0.435], ["C", 0.5, 0.8333, 0.435], ["C", 0.5, 0.3333, 0.435], ["C", 0.6667, 0.6667, 0.435], ["C", 0.8333, 0.0, 0.435], ["C", 0.6667, 0.1667, 0.435], ["C", 0.8333, 0.5, 0.435], ["C", 0.0, 0.8333, 0.435], ["C", 0.0, 0.3333, 0.435], ["Si", 0.1667, 0.6667, 0.3972], ["Si", 0.3333, 0.0, 0.3972], ["Si", 0.1667, 0.1667, 0.3972], ["Si", 0.3333, 0.5, 0.3972], ["Si", 0.5, 0.8333, 0.3972], ["Si", 0.5, 0.3333, 0.3972], ["Si", 0.6667, 0.6667, 0.3972], ["Si", 0.8333, 0.0, 0.3972], ["Si", 0.6667, 0.1667, 0.3972], ["Si", 0.8333, 0.5, 0.3972], ["Si", 0.0, 0.8333, 0.3972], ["Si", 0.0, 0.3333, 0.3972], ["C", 1.0, 0.5, 0.3848], ["C", 0.1667, 0.8333, 0.3848], ["C", 0.0, 0.0, 0.3848], ["C", 0.1667, 0.3333, 0.3848], ["C", 0.3333, 0.6667, 0.3848], ["C", 0.3333, 0.1667, 0.3848], ["C", 0.5, 0.5, 0.3848], ["C", 0.6667, 0.8333, 0.3848], ["C", 0.5, 1.0, 0.3848], ["C", 0.6667, 0.3333, 0.3848], ["C", 0.8333, 0.6667, 0.3848], ["C", 0.8333, 0.1667, 0.3848], ["Si", 1.0, 0.5, 0.3469], ["Si", 0.1667, 0.8333, 0.3469], ["Si", 0.0, 0.0, 0.3469], ["Si", 0.1667, 0.3333, 0.3469], ["Si", 0.3333, 0.6667, 0.3469], ["Si", 0.3333, 0.1667, 0.3469], ["Si", 0.5, 0.5, 0.3469], ["Si", 0.6667, 0.8333, 0.3469], ["Si", 0.5, 1.0, 0.3469], ["Si", 0.6667, 0.3333, 0.3469], ["Si", 0.8333, 0.6667, 0.3469], ["Si", 0.8333, 0.1667, 0.3469], ["C", 0.1667, 0.6667, 0.3342], ["C", 0.3333, 0.0, 0.3342], ["C", 0.1667, 0.1667, 0.3342], ["C", 0.3333, 0.5, 0.3342], ["C", 0.5, 0.8333, 0.3342], ["C", 0.5, 0.3333, 0.3342], ["C", 0.6667, 0.6667, 0.3342], ["C", 0.8333, 0.0, 0.3342], ["C", 0.6667, 0.1667, 0.3342], ["C", 0.8333, 0.5, 0.3342], ["C", 0.0, 0.8333, 0.3342], ["C", 0.0, 0.3333, 0.3342], ["H", 0.1667, 0.6667, 0.3128], ["H", 0.3333, 0.0, 0.3128], ["H", 0.1667, 0.1667, 0.3128], ["H", 0.3333, 0.5, 0.3128], ["H", 0.5, 0.8333, 0.3128], ["H", 0.5, 0.3333, 0.3128], ["H", 0.6667, 0.6667, 0.3128], ["H", 0.8333, 0.0, 0.3128], ["H", 0.6667, 0.1667, 0.3128], ["H", 0.8333, 0.5, 0.3128], ["H", 0.0, 0.8333, 0.3128], ["H", 0.0, 0.3333, 0.3128], ["Si", 0.9995, 0.5003, 0.0007], ["Si", 0.1673, 0.8387, 0.0006], ["Si", 0.9944, 0.9959, 0.9985], ["Si", 0.162, 0.3337, 0.998], ["Si", 0.3345, 0.6666, 0.9988], ["Si", 0.3312, 0.1707, 0.9988], ["Si", 0.4966, 0.5007, 0.9986], ["Si", 0.6664, 0.8328, 0.0089], ["Si", 0.5028, 0.0019, 0.9988], ["Si", 0.6649, 0.3366, 0.9985], ["Si", 0.838, 0.6664, 0.0003], ["Si", 0.8317, 0.1708, 0.9984], ["C", 0.1687, 0.6697, 0.0123], ["C", 0.3359, 0.0037, 0.0119], ["C", 0.1612, 0.165, 0.0114], ["C", 0.3319, 0.5002, 0.0118], ["C", 0.4988, 0.8333, 0.0129], ["C", 0.4992, 0.3365, 0.012], ["C", 0.6676, 0.6651, 0.0126], ["C", 0.8324, 0.003, 0.0126], ["C", 0.6659, 0.1696, 0.0118], ["C", 0.8323, 0.4991, 0.0129], ["C", 0.9996, 0.8347, 0.013], ["C", 0.9976, 0.3331, 0.0125], ["Si", 0.167, 0.6668, 0.0501], ["Si", 0.3341, 0.0014, 0.0499], ["Si", 0.1658, 0.1663, 0.0495], ["Si", 0.3324, 0.4992, 0.0497], ["Si", 0.4986, 0.8333, 0.0512], ["Si", 0.4995, 0.3336, 0.0498], ["Si", 0.6666, 0.665, 0.0511], ["Si", 0.8346, 0.0021, 0.051], ["Si", 0.6666, 0.1681, 0.0497], ["Si", 0.8331, 0.4993, 0.0504], ["Si", 0.0006, 0.8339, 0.0504], ["Si", 0.9995, 0.3332, 0.05], ["C", 0.1667, 0.5, 0.0629], ["C", 0.3333, 0.8333, 0.0629], ["C", 0.1667, 1.0, 0.0629], ["C", 0.3333, 0.3333, 0.0629], ["C", 0.5, 0.6667, 0.0629], ["C", 0.5, 0.1667, 0.0629], ["C", 0.6667, 0.5, 0.0629], ["C", 0.8333, 0.8333, 0.0629], ["C", 0.6667, 1.0, 0.0629], ["C", 0.8333, 0.3333, 0.0629], ["C", 0.0, 0.6667, 0.0629], ["C", 0.0, 0.1667, 0.0629], ["Si", 0.1667, 0.5, 0.1008], ["Si", 0.3333, 0.8333, 0.1008], ["Si", 0.1667, 1.0, 0.1008], ["Si", 0.3333, 0.3333, 0.1008], ["Si", 0.5, 0.6667, 0.1008], ["Si", 0.5, 0.1667, 0.1008], ["Si", 0.6667, 0.5, 0.1008], ["Si", 0.8333, 0.8333, 0.1008], ["Si", 0.6667, 1.0, 0.1008], ["Si", 0.8333, 0.3333, 0.1008], ["Si", 0.0, 0.6667, 0.1008], ["Si", 0.0, 0.1667, 0.1008], ["C", 0.1667, 0.6667, 0.1134], ["C", 0.3333, 0.0, 0.1134], ["C", 0.1667, 0.1667, 0.1134], ["C", 0.3333, 0.5, 0.1134], ["C", 0.5, 0.8333, 0.1134], ["C", 0.5, 0.3333, 0.1134], ["C", 0.6667, 0.6667, 0.1134], ["C", 0.8333, 0.0, 0.1134], ["C", 0.6667, 0.1667, 0.1134], ["C", 0.8333, 0.5, 0.1134], ["C", 0.0, 0.8333, 0.1134], ["C", 0.0, 0.3333, 0.1134], ["Si", 0.1667, 0.6667, 0.1512], ["Si", 0.3333, 0.0, 0.1512], ["Si", 0.1667, 0.1667, 0.1512], ["Si", 0.3333, 0.5, 0.1512], ["Si", 0.5, 0.8333, 0.1512], ["Si", 0.5, 0.3333, 0.1512], ["Si", 0.6667, 0.6667, 0.1512], ["Si", 0.8333, 0.0, 0.1512], ["Si", 0.6667, 0.1667, 0.1512], ["Si", 0.8333, 0.5, 0.1512], ["Si", 0.0, 0.8333, 0.1512], ["Si", 0.0, 0.3333, 0.1512], ["C", 1.0, 0.5, 0.1637], ["C", 0.1667, 0.8333, 0.1637], ["C", 0.0, 0.0, 0.1637], ["C", 0.1667, 0.3333, 0.1637], ["C", 0.3333, 0.6667, 0.1637], ["C", 0.3333, 0.1667, 0.1637], ["C", 0.5, 0.5, 0.1637], ["C", 0.6667, 0.8333, 0.1637], ["C", 0.5, 1.0, 0.1637], ["C", 0.6667, 0.3333, 0.1637], ["C", 0.8333, 0.6667, 0.1637], ["C", 0.8333, 0.1667, 0.1637], ["Si", 1.0, 0.5, 0.2016], ["Si", 0.1667, 0.8333, 0.2016], ["Si", 0.0, 0.0, 0.2016], ["Si", 0.1667, 0.3333, 0.2016], ["Si", 0.3333, 0.6667, 0.2016], ["Si", 0.3333, 0.1667, 0.2016], ["Si", 0.5, 0.5, 0.2016], ["Si", 0.6667, 0.8333, 0.2016], ["Si", 0.5, 1.0, 0.2016], ["Si", 0.6667, 0.3333, 0.2016], ["Si", 0.8333, 0.6667, 0.2016], ["Si", 0.8333, 0.1667, 0.2016], ["C", 0.1667, 0.6667, 0.2142], ["C", 0.3333, 0.0, 0.2142], ["C", 0.1667, 0.1667, 0.2142], ["C", 0.3333, 0.5, 0.2142], ["C", 0.5, 0.8333, 0.2142], ["C", 0.5, 0.3333, 0.2142], ["C", 0.6667, 0.6667, 0.2142], ["C", 0.8333, 0.0, 0.2142], ["C", 0.6667, 0.1667, 0.2142], ["C", 0.8333, 0.5, 0.2142], ["C", 0.0, 0.8333, 0.2142], ["C", 0.0, 0.3333, 0.2142], ["H", 0.1667, 0.6667, 0.2356], ["H", 0.3333, 0.0, 0.2356], ["H", 0.1667, 0.1667, 0.2356], ["H", 0.3333, 0.5, 0.2356], ["H", 0.5, 0.8333, 0.2356], ["H", 0.5, 0.3333, 0.2356], ["H", 0.6667, 0.6667, 0.2356], ["H", 0.8333, 0.0, 0.2356], ["H", 0.6667, 0.1667, 0.2356], ["H", 0.8333, 0.5, 0.2356], ["H", 0.0, 0.8333, 0.2356], ["H", 0.0, 0.3333, 0.2356], ["Ba", 0.5803, 0.5113, 0.7002], ["O", 0.4414, 0.3692, 0.7493], ["O", 0.7501, 0.4489, 0.8584], ["O", 0.7956, 0.5928, 0.8086], ["Sc", 0.9854, 0.831, 0.9395], ["Ba", 0.4886, 0.2516, 0.6122], ["O", 0.0428, 0.4989, 0.5801], ["O", 0.3945, 0.587, 0.6917], ["Ba", 0.8961, 0.4703, 0.6187], ["Ba", 0.6512, 0.6655, 0.6194], ["O", 0.5104, 0.5192, 0.9661], ["Ba", 0.9791, 0.7827, 0.6713], ["Ba", 0.1725, 0.883, 0.731], ["O", 0.9065, 0.0849, 0.7359], ["O", 0.669, 0.8364, 0.5825], ["O", 0.5128, 0.9892, 0.9669], ["O", 0.1151, 0.0006, 0.9181], ["O", 0.776, 0.7854, 0.7015], ["Ba", 0.1606, 0.8972, 0.8787], ["Sc", 0.2828, 0.6476, 0.6685], ["Ba", 0.9511, 0.908, 0.8101], ["Sc", 0.1656, 0.6747, 0.9504], ["O", 0.6675, 0.3497, 0.9657], ["O", 0.1452, 0.7426, 0.8297], ["Ba", 0.4277, 0.0906, 0.9328], ["Ba", 0.8481, 0.1717, 0.8512], ["O", 0.4032, 0.0329, 0.7599], ["Ba", 0.3569, 0.0003, 0.8114], ["O", 0.6894, 0.3442, 0.5822], ["O", 0.3417, 0.6815, 0.9664], ["O", 0.4357, 0.4738, 0.8334], ["O", 0.8448, 0.6673, 0.583], ["Ba", 0.2361, 0.2695, 0.9279], ["Sc", 0.6649, 0.529, 0.9433], ["O", 0.0811, 0.7077, 0.9186], ["Ba", 0.2041, 0.5258, 0.8262], ["O", 0.4183, 0.0095, 0.6332], ["Sc", 0.305, 0.8365, 0.6097], ["Ba", 0.7082, 0.0687, 0.7716], ["Ba", 0.3414, 0.6664, 0.737], ["O", 0.7686, 0.7276, 0.9229], ["O", 0.2232, 0.1386, 0.8116], ["Ba", 0.6352, 0.9109, 0.6897], ["O", 0.1774, 0.8471, 0.5792], ["O", 0.9502, 0.8203, 0.7598], ["O", 0.3048, 0.1741, 0.5807], ["Ba", 0.4028, 0.0788, 0.6794], ["O", 0.0047, 0.5072, 0.9681], ["O", 0.9593, 0.9671, 0.9667], ["O", 0.6853, 0.3198, 0.7768], ["O", 0.1049, 0.7529, 0.6279], ["Sc", 0.5282, 0.242, 0.7491], ["Sc", 0.7151, 0.3637, 0.8172], ["O", 0.9106, 0.8767, 0.6314], ["O", 0.8234, 0.1191, 0.6633], ["Ba", 0.8406, 0.3435, 0.9309], ["O", 0.595, 0.3974, 0.9108], ["O", 0.9209, 0.4169, 0.8202], ["O", 0.1592, 0.8405, 0.9676], ["O", 0.8538, 0.1746, 0.5832], ["O", 0.9167, 0.7799, 0.8564], ["Ba", 0.9936, 0.1304, 0.6204], ["Ba", 0.8599, 0.394, 0.6892], ["O", 0.1583, 0.0416, 0.6928], ["O", 0.6573, 0.1544, 0.8969], ["Sc", 0.2915, 0.2716, 0.8443], ["Ba", 0.9458, 0.5547, 0.769], ["Sc", 0.8239, 0.8686, 0.7382], ["O", 0.8266, 0.162, 0.9661], ["O", 0.3317, 0.1798, 0.9668], ["Ba", 0.6986, 0.9159, 0.9441], ["Ba", 0.0546, 0.2011, 0.6929], ["O", 0.3354, 0.827, 0.6929], ["Sc", 0.0119, 0.8337, 0.6014], ["O", 0.2442, 0.4998, 0.777], ["O", 0.4878, 0.4941, 0.5837], ["Sc", 0.5864, 0.2618, 0.8752], ["Sc", 0.9326, 0.6209, 0.8387], ["O", 0.3401, 0.7031, 0.5808], ["O", 0.1558, 0.3397, 0.9663], ["O", 0.4003, 0.7252, 0.6349], ["Ba", 0.1814, 0.2485, 0.7685], ["O", 0.6234, 0.8023, 0.7521], ["O", 0.5931, 0.1776, 0.8356], ["Ba", 0.6431, 0.0, 0.616], ["O", 0.0348, 0.593, 0.7215], ["O", 0.8404, 0.6603, 0.968], ["Ba", 0.5536, 0.569, 0.7874], ["O", 0.7338, 0.5047, 0.6578], ["O", 0.3683, 0.1799, 0.8712], ["Ba", 0.254, 0.4885, 0.6059], ["O", 0.483, 0.0064, 0.5814], ["O", 0.6088, 0.2631, 0.7128], ["O", 0.1085, 0.4615, 0.6551], ["O", 0.1255, 0.2903, 0.8554], ["Ba", 0.665, 0.6208, 0.8749], ["O", 0.0072, 0.9977, 0.5806], ["O", 0.8059, 0.0248, 0.8107]]}, "structure_after_r2scan": {"lattice_angstrom": [[9.228, 5.328, 0.0], [-9.228, 5.328, 0.0], [0.0, 0.0, 49.97]], "sites_fractional": [["Si", 0.0102, 0.5045, 0.5484], ["Si", 0.169, 0.8394, 0.5463], ["Si", 0.9974, 0.999, 0.5488], ["Si", 0.1651, 0.333, 0.5399], ["Si", 0.3361, 0.6801, 0.5487], ["Si", 0.3303, 0.1692, 0.5489], ["Si", 0.5008, 0.4976, 0.5502], ["Si", 0.6672, 0.833, 0.55], ["Si", 0.498, 0.004, 0.5489], ["Si", 0.6706, 0.3349, 0.5498], ["Si", 0.8343, 0.6647, 0.5491], ["Si", 0.8343, 0.1661, 0.5511], ["C", 0.1697, 0.6723, 0.5348], ["C", 0.3342, 0.0056, 0.535], ["C", 0.164, 0.1656, 0.535], ["C", 0.334, 0.5044, 0.5374], ["C", 0.5036, 0.8383, 0.5361], ["C", 0.5013, 0.3338, 0.5366], ["C", 0.6663, 0.6651, 0.537], ["C", 0.8329, 0.0007, 0.5368], ["C", 0.6693, 0.168, 0.5371], ["C", 0.8381, 0.5007, 0.5367], ["C", 0.9982, 0.8337, 0.5357], ["C", 0.9977, 0.332, 0.5354], ["Si", 0.1672, 0.6681, 0.4977], ["Si", 0.3344, 0.0015, 0.4979], ["Si", 0.1657, 0.1652, 0.497], ["Si", 0.3344, 0.5017, 0.4977], ["Si", 0.5008, 0.8349, 0.4985], ["Si", 0.5011, 0.3334, 0.4987], ["Si", 0.6669, 0.6661, 0.4988], ["Si", 0.8324, 0.9998, 0.4988], ["Si", 0.667, 0.1663, 0.4989], ["Si", 0.8341, 0.5004, 0.4986], ["Si", 0.9987, 0.8328, 0.4981], ["Si", 0.9979, 0.3322, 0.4973], ["C", 0.1667, 0.5, 0.4855], ["C", 0.3333, 0.8333, 0.4855], ["C", 0.1667, 1.0, 0.4855], ["C", 0.3333, 0.3333, 0.4855], ["C", 0.5, 0.6667, 0.4855], ["C", 0.5, 0.1667, 0.4855], ["C", 0.6667, 0.5, 0.4855], ["C", 0.8333, 0.8333, 0.4855], ["C", 0.6667, 1.0, 0.4855], ["C", 0.8333, 0.3333, 0.4855], ["C", 0.0, 0.6667, 0.4855], ["C", 0.0, 0.1667, 0.4855], ["Si", 0.1667, 0.5, 0.4476], ["Si", 0.3333, 0.8333, 0.4476], ["Si", 0.1667, 1.0, 0.4476], ["Si", 0.3333, 0.3333, 0.4476], ["Si", 0.5, 0.6667, 0.4476], ["Si", 0.5, 0.1667, 0.4476], ["Si", 0.6667, 0.5, 0.4476], ["Si", 0.8333, 0.8333, 0.4476], ["Si", 0.6667, 1.0, 0.4476], ["Si", 0.8333, 0.3333, 0.4476], ["Si", 0.0, 0.6667, 0.4476], ["Si", 0.0, 0.1667, 0.4476], ["C", 0.1667, 0.6667, 0.435], ["C", 0.3333, 0.0, 0.435], ["C", 0.1667, 0.1667, 0.435], ["C", 0.3333, 0.5, 0.435], ["C", 0.5, 0.8333, 0.435], ["C", 0.5, 0.3333, 0.435], ["C", 0.6667, 0.6667, 0.435], ["C", 0.8333, 0.0, 0.435], ["C", 0.6667, 0.1667, 0.435], ["C", 0.8333, 0.5, 0.435], ["C", 0.0, 0.8333, 0.435], ["C", 0.0, 0.3333, 0.435], ["Si", 0.1667, 0.6667, 0.3972], ["Si", 0.3333, 0.0, 0.3972], ["Si", 0.1667, 0.1667, 0.3972], ["Si", 0.3333, 0.5, 0.3972], ["Si", 0.5, 0.8333, 0.3972], ["Si", 0.5, 0.3333, 0.3972], ["Si", 0.6667, 0.6667, 0.3972], ["Si", 0.8333, 0.0, 0.3972], ["Si", 0.6667, 0.1667, 0.3972], ["Si", 0.8333, 0.5, 0.3972], ["Si", 0.0, 0.8333, 0.3972], ["Si", 0.0, 0.3333, 0.3972], ["C", 1.0, 0.5, 0.3848], ["C", 0.1667, 0.8333, 0.3848], ["C", 0.0, 0.0, 0.3848], ["C", 0.1667, 0.3333, 0.3848], ["C", 0.3333, 0.6667, 0.3848], ["C", 0.3333, 0.1667, 0.3848], ["C", 0.5, 0.5, 0.3848], ["C", 0.6667, 0.8333, 0.3848], ["C", 0.5, 1.0, 0.3848], ["C", 0.6667, 0.3333, 0.3848], ["C", 0.8333, 0.6667, 0.3848], ["C", 0.8333, 0.1667, 0.3848], ["Si", 1.0, 0.5, 0.3469], ["Si", 0.1667, 0.8333, 0.3469], ["Si", 0.0, 0.0, 0.3469], ["Si", 0.1667, 0.3333, 0.3469], ["Si", 0.3333, 0.6667, 0.3469], ["Si", 0.3333, 0.1667, 0.3469], ["Si", 0.5, 0.5, 0.3469], ["Si", 0.6667, 0.8333, 0.3469], ["Si", 0.5, 1.0, 0.3469], ["Si", 0.6667, 0.3333, 0.3469], ["Si", 0.8333, 0.6667, 0.3469], ["Si", 0.8333, 0.1667, 0.3469], ["C", 0.1667, 0.6667, 0.3342], ["C", 0.3333, 0.0, 0.3342], ["C", 0.1667, 0.1667, 0.3342], ["C", 0.3333, 0.5, 0.3342], ["C", 0.5, 0.8333, 0.3342], ["C", 0.5, 0.3333, 0.3342], ["C", 0.6667, 0.6667, 0.3342], ["C", 0.8333, 0.0, 0.3342], ["C", 0.6667, 0.1667, 0.3342], ["C", 0.8333, 0.5, 0.3342], ["C", 0.0, 0.8333, 0.3342], ["C", 0.0, 0.3333, 0.3342], ["H", 0.1667, 0.6667, 0.3128], ["H", 0.3333, 0.0, 0.3128], ["H", 0.1667, 0.1667, 0.3128], ["H", 0.3333, 0.5, 0.3128], ["H", 0.5, 0.8333, 0.3128], ["H", 0.5, 0.3333, 0.3128], ["H", 0.6667, 0.6667, 0.3128], ["H", 0.8333, 0.0, 0.3128], ["H", 0.6667, 0.1667, 0.3128], ["H", 0.8333, 0.5, 0.3128], ["H", 0.0, 0.8333, 0.3128], ["H", 0.0, 0.3333, 0.3128], ["Si", 0.9966, 0.4972, 0.0012], ["Si", 0.1652, 0.8363, 0.0002], ["Si", 0.9956, 0.9954, 0.998], ["Si", 0.1623, 0.3356, 0.9987], ["Si", 0.3357, 0.6658, 0.9991], ["Si", 0.3291, 0.1693, 0.9988], ["Si", 0.4957, 0.4988, 0.999], ["Si", 0.666, 0.8318, 0.0088], ["Si", 0.5013, 0.0015, 0.9988], ["Si", 0.6642, 0.3341, 0.999], ["Si", 0.8355, 0.6638, 0.0009], ["Si", 0.8315, 0.1686, 0.9982], ["C", 0.1678, 0.668, 0.012], ["C", 0.3337, 0.0019, 0.0116], ["C", 0.1606, 0.1651, 0.0114], ["C", 0.3324, 0.5, 0.0122], ["C", 0.499, 0.8334, 0.0128], ["C", 0.4978, 0.3341, 0.012], ["C", 0.6663, 0.6642, 0.0127], ["C", 0.8329, 0.0012, 0.0121], ["C", 0.6657, 0.1677, 0.0118], ["C", 0.8308, 0.4976, 0.0133], ["C", 0.9986, 0.8334, 0.0127], ["C", 0.9962, 0.3312, 0.0128], ["Si", 0.1669, 0.6666, 0.0499], ["Si", 0.3337, 0.0011, 0.0497], ["Si", 0.1655, 0.1661, 0.0494], ["Si", 0.3325, 0.4992, 0.0499], ["Si", 0.4989, 0.8332, 0.0512], ["Si", 0.499, 0.333, 0.0497], ["Si", 0.6663, 0.6651, 0.0512], ["Si", 0.8344, 0.0015, 0.0509], ["Si", 0.6667, 0.1678, 0.0496], ["Si", 0.8329, 0.499, 0.0505], ["Si", 0.0005, 0.8338, 0.0503], ["Si", 0.9988, 0.3327, 0.0501], ["C", 0.1667, 0.5, 0.0629], ["C", 0.3333, 0.8333, 0.0629], ["C", 0.1667, 1.0, 0.0629], ["C", 0.3333, 0.3333, 0.0629], ["C", 0.5, 0.6667, 0.0629], ["C", 0.5, 0.1667, 0.0629], ["C", 0.6667, 0.5, 0.0629], ["C", 0.8333, 0.8333, 0.0629], ["C", 0.6667, 1.0, 0.0629], ["C", 0.8333, 0.3333, 0.0629], ["C", 0.0, 0.6667, 0.0629], ["C", 0.0, 0.1667, 0.0629], ["Si", 0.1667, 0.5, 0.1008], ["Si", 0.3333, 0.8333, 0.1008], ["Si", 0.1667, 1.0, 0.1008], ["Si", 0.3333, 0.3333, 0.1008], ["Si", 0.5, 0.6667, 0.1008], ["Si", 0.5, 0.1667, 0.1008], ["Si", 0.6667, 0.5, 0.1008], ["Si", 0.8333, 0.8333, 0.1008], ["Si", 0.6667, 1.0, 0.1008], ["Si", 0.8333, 0.3333, 0.1008], ["Si", 0.0, 0.6667, 0.1008], ["Si", 0.0, 0.1667, 0.1008], ["C", 0.1667, 0.6667, 0.1134], ["C", 0.3333, 0.0, 0.1134], ["C", 0.1667, 0.1667, 0.1134], ["C", 0.3333, 0.5, 0.1134], ["C", 0.5, 0.8333, 0.1134], ["C", 0.5, 0.3333, 0.1134], ["C", 0.6667, 0.6667, 0.1134], ["C", 0.8333, 0.0, 0.1134], ["C", 0.6667, 0.1667, 0.1134], ["C", 0.8333, 0.5, 0.1134], ["C", 0.0, 0.8333, 0.1134], ["C", 0.0, 0.3333, 0.1134], ["Si", 0.1667, 0.6667, 0.1512], ["Si", 0.3333, 0.0, 0.1512], ["Si", 0.1667, 0.1667, 0.1512], ["Si", 0.3333, 0.5, 0.1512], ["Si", 0.5, 0.8333, 0.1512], ["Si", 0.5, 0.3333, 0.1512], ["Si", 0.6667, 0.6667, 0.1512], ["Si", 0.8333, 0.0, 0.1512], ["Si", 0.6667, 0.1667, 0.1512], ["Si", 0.8333, 0.5, 0.1512], ["Si", 0.0, 0.8333, 0.1512], ["Si", 0.0, 0.3333, 0.1512], ["C", 1.0, 0.5, 0.1637], ["C", 0.1667, 0.8333, 0.1637], ["C", 0.0, 0.0, 0.1637], ["C", 0.1667, 0.3333, 0.1637], ["C", 0.3333, 0.6667, 0.1637], ["C", 0.3333, 0.1667, 0.1637], ["C", 0.5, 0.5, 0.1637], ["C", 0.6667, 0.8333, 0.1637], ["C", 0.5, 1.0, 0.1637], ["C", 0.6667, 0.3333, 0.1637], ["C", 0.8333, 0.6667, 0.1637], ["C", 0.8333, 0.1667, 0.1637], ["Si", 1.0, 0.5, 0.2016], ["Si", 0.1667, 0.8333, 0.2016], ["Si", 0.0, 0.0, 0.2016], ["Si", 0.1667, 0.3333, 0.2016], ["Si", 0.3333, 0.6667, 0.2016], ["Si", 0.3333, 0.1667, 0.2016], ["Si", 0.5, 0.5, 0.2016], ["Si", 0.6667, 0.8333, 0.2016], ["Si", 0.5, 1.0, 0.2016], ["Si", 0.6667, 0.3333, 0.2016], ["Si", 0.8333, 0.6667, 0.2016], ["Si", 0.8333, 0.1667, 0.2016], ["C", 0.1667, 0.6667, 0.2142], ["C", 0.3333, 0.0, 0.2142], ["C", 0.1667, 0.1667, 0.2142], ["C", 0.3333, 0.5, 0.2142], ["C", 0.5, 0.8333, 0.2142], ["C", 0.5, 0.3333, 0.2142], ["C", 0.6667, 0.6667, 0.2142], ["C", 0.8333, 0.0, 0.2142], ["C", 0.6667, 0.1667, 0.2142], ["C", 0.8333, 0.5, 0.2142], ["C", 0.0, 0.8333, 0.2142], ["C", 0.0, 0.3333, 0.2142], ["H", 0.1667, 0.6667, 0.2356], ["H", 0.3333, 0.0, 0.2356], ["H", 0.1667, 0.1667, 0.2356], ["H", 0.3333, 0.5, 0.2356], ["H", 0.5, 0.8333, 0.2356], ["H", 0.5, 0.3333, 0.2356], ["H", 0.6667, 0.6667, 0.2356], ["H", 0.8333, 0.0, 0.2356], ["H", 0.6667, 0.1667, 0.2356], ["H", 0.8333, 0.5, 0.2356], ["H", 0.0, 0.8333, 0.2356], ["H", 0.0, 0.3333, 0.2356], ["Ba", 0.5889, 0.459, 0.7016], ["O", 0.4443, 0.3164, 0.7529], ["O", 0.7619, 0.3963, 0.8593], ["O", 0.8102, 0.5328, 0.8095], ["Sc", 0.9726, 0.8117, 0.9398], ["Ba", 0.4781, 0.2324, 0.613], ["O", 0.0455, 0.5001, 0.5795], ["O", 0.3868, 0.5114, 0.6901], ["Ba", 0.887, 0.4502, 0.6165], ["Ba", 0.6459, 0.6487, 0.6182], ["O", 0.5108, 0.516, 0.9666], ["Ba", 0.9776, 0.7428, 0.6701], ["Ba", 0.176, 0.8166, 0.7323], ["O", 0.9229, 0.0289, 0.741], ["O", 0.6669, 0.8287, 0.5823], ["O", 0.5094, 0.9898, 0.9667], ["O", 0.0961, 0.9641, 0.915], ["O", 0.7826, 0.7422, 0.7023], ["Ba", 0.1633, 0.8527, 0.8804], ["Sc", 0.2907, 0.5943, 0.6682], ["Ba", 0.9583, 0.8456, 0.8101], ["Sc", 0.1639, 0.6647, 0.952], ["O", 0.6655, 0.3442, 0.9662], ["O", 0.1582, 0.6932, 0.8317], ["Ba", 0.4354, 0.1071, 0.9332], ["Ba", 0.866, 0.1186, 0.8536], ["O", 0.4038, 0.9803, 0.762], ["Ba", 0.367, 0.9549, 0.8146], ["O", 0.6781, 0.3395, 0.5822], ["O", 0.3471, 0.6822, 0.9666], ["O", 0.4414, 0.4188, 0.8331], ["O", 0.8422, 0.6639, 0.5824], ["Ba", 0.1633, 0.2091, 0.9319], ["Sc", 0.661, 0.5162, 0.9443], ["O", 0.0677, 0.6716, 0.9195], ["Ba", 0.2183, 0.4813, 0.828], ["O", 0.4054, 0.9847, 0.6332], ["Sc", 0.2905, 0.8249, 0.607], ["Ba", 0.709, 0.0051, 0.7743], ["Ba", 0.3398, 0.5915, 0.7363], ["O", 0.7589, 0.7078, 0.9222], ["O", 0.222, 0.0825, 0.8162], ["Ba", 0.6336, 0.8465, 0.6847], ["O", 0.1727, 0.8502, 0.5787], ["O", 0.9451, 0.7452, 0.7595], ["O", 0.3047, 0.1744, 0.5806], ["Ba", 0.4105, 0.0244, 0.6816], ["O", 0.9971, 0.5013, 0.9687], ["O", 0.9707, 0.9719, 0.9655], ["O", 0.6898, 0.2575, 0.7787], ["O", 0.0952, 0.7345, 0.6256], ["Sc", 0.5311, 0.1883, 0.7512], ["Sc", 0.7314, 0.3083, 0.8188], ["O", 0.9072, 0.8635, 0.6332], ["O", 0.822, 0.0881, 0.6655], ["Ba", 0.8472, 0.3441, 0.9306], ["O", 0.6197, 0.3747, 0.9115], ["O", 0.9349, 0.3601, 0.8225], ["O", 0.1532, 0.8323, 0.967], ["O", 0.8497, 0.1737, 0.5838], ["O", 0.9225, 0.7243, 0.8562], ["Ba", 0.9863, 0.1259, 0.6232], ["Ba", 0.8667, 0.3427, 0.6882], ["O", 0.165, 0.9849, 0.6959], ["O", 0.6739, 0.1091, 0.8999], ["Sc", 0.3001, 0.2236, 0.8476], ["Ba", 0.9613, 0.4871, 0.77], ["Sc", 0.8267, 0.81, 0.7399], ["O", 0.8278, 0.1559, 0.9658], ["O", 0.3225, 0.1751, 0.9667], ["Ba", 0.6779, 0.9127, 0.9425], ["Ba", 0.0521, 0.1336, 0.6974], ["O", 0.3515, 0.7705, 0.6937], ["Sc", 0.0038, 0.8289, 0.6014], ["O", 0.214, 0.4416, 0.7775], ["O", 0.4865, 0.4895, 0.5827], ["Sc", 0.6032, 0.2096, 0.8757], ["Sc", 0.9436, 0.5659, 0.8405], ["O", 0.3396, 0.6992, 0.5812], ["O", 0.1571, 0.3497, 0.9671], ["O", 0.4276, 0.6922, 0.6378], ["Ba", 0.1825, 0.1966, 0.773], ["O", 0.6286, 0.7391, 0.7548], ["O", 0.6117, 0.1226, 0.8381], ["Ba", 0.6332, 0.9808, 0.615], ["O", 0.057, 0.5315, 0.7221], ["O", 0.8327, 0.6544, 0.9685], ["Ba", 0.5783, 0.5187, 0.7888], ["O", 0.7437, 0.4654, 0.6603], ["O", 0.3875, 0.1334, 0.8721], ["Ba", 0.2509, 0.4704, 0.6033], ["O", 0.4798, 0.0033, 0.5813], ["O", 0.6127, 0.22, 0.7146], ["O", 0.1122, 0.4267, 0.6501], ["O", 0.1436, 0.2553, 0.8599], ["Ba", 0.6719, 0.5734, 0.8758], ["O", 0.004, 0.9965, 0.5813], ["O", 0.8151, 0.965, 0.8129]]}, "definitions": "The barrier for holes is the channel's valence edge less the insulator's, and that for electrons is the insulator's conduction edge less the channel's. By our own rule, the glass's valence edge passes over one filled level for every 20 anions, which in oxides usually puts it 0.2 to 0.7 eV under the highest, and with nitrogen can put it further. Its conduction edge passes over up to as many empty levels that are spread over fewer than ten atoms.", "run_times": ["r²SCAN and HSE06 on the channel's crystal (8 atoms): 8 s on 16 vCPUs (Intel Xeon).", "melt, quench and vibrations of the glass with PET-MAD, 6 runs (99 atoms): 1,649 to 1,700 s each on 4 vCPUs (AMD EPYC).", "r²SCAN relaxation of the glass in the DFT code, 6 runs (99 atoms): 242 to 866 s each on 16 vCPUs (AMD EPYC).", "levels of the glass in the DFT code, once with HSE06 and twice with dielectric-dependent PBE0, 6 runs (99 atoms): 362 to 1,234 s each on 16 vCPUs (AMD EPYC, Intel Xeon).", "melt and quench of the insulator on the channel with PET-MAD, 10 runs (266 atoms): 662 to 1,592 s each on 16 vCPUs (AMD EPYC, Intel Xeon).", "r²SCAN relaxation of the stack in the DFT code, 10 runs (362 atoms): 300 to 549 s each on 16 vCPUs (AMD EPYC, Intel Xeon)."]}